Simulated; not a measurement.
{"material": "amorphous Si₈₆B₁₄ oxynitride with 79% N", "nominal_atomic_percent": {"B": 5.87, "N": 45.86, "O": 12.19, "Si": 36.08}, "how_its_cells_were_made": "The learned potential PET-MAD-S 1.6 cooled 6 melts of about 99 atoms (starting temperature 4000 to 4200 K) at 110 to 120 K/ps, with its pressure corrected to DFT's, to 45% of their starting temperature, and then to 300 K in a few ps. VASP, in r²SCAN+rVV10 without spin, then relaxed each glass's atoms and volume at 0 K. Springs kept the hot anions from pairing. So fast a quench leaves more disorder than a real glass has, and the composition may really crystallise or unmix.", "caution": "Some of these results are doubtful; see the notes after them.", "cell": "Number 5 of 6. One cell's values scatter about the glass's.", "atoms_in_the_cell": {"B": 5, "N": 45, "O": 12, "Si": 36}, "structure": {"method": "A learned potential's quench, last relaxed in r²SCAN+rVV10 by our DFT code.", "cubic_cell_side_angstrom": 10.352, "positions_angstrom": {"B": [[1.05, 0.54, 5.76], [1.3, 3.11, 2.49], [6.18, 5.4, 7.71], [5.88, 3.96, 5.52], [4.98, 4.03, 7.99]], "N": [[3.88, 1.17, 3.79], [9.69, 4.94, 4.38], [8.23, 4.07, 1.98], [2.43, 0.11, 5.44], [5.13, 1.22, 6.48], [4.47, 6.61, 0.86], [5.93, 9.03, 7.0], [7.22, 6.09, 0.33], [3.45, 6.38, 3.62], [4.58, 4.32, 4.87], [5.66, 0.28, 1.77], [6.61, 1.56, 9.39], [10.28, 4.97, 0.24], [9.51, 2.65, 9.11], [1.14, 7.28, 9.18], [9.27, 0.01, 9.11], [8.25, 1.51, 0.96], [9.54, 3.46, 6.3], [0.5, 1.15, 7.0], [8.79, 9.56, 3.29], [0.01, 0.11, 4.91], [1.78, 7.03, 1.37], [0.08, 7.63, 4.42], [6.0, 5.48, 2.85], [2.48, 9.52, 0.22], [2.67, 5.12, 9.74], [5.12, 5.28, 8.69], [1.16, 3.91, 7.78], [1.87, 2.26, 9.7], [9.0, 6.83, 2.18], [8.91, 7.58, 9.32], [6.02, 4.15, 6.97], [1.5, 9.53, 2.88], [2.19, 3.56, 3.29], [5.82, 2.74, 1.95], [8.85, 2.12, 3.76], [6.42, 8.0, 2.45], [10.01, 8.67, 7.12], [7.01, 6.53, 7.68], [4.13, 2.97, 8.38], [10.0, 6.23, 6.87], [4.26, 0.23, 9.0], [3.77, 7.78, 8.71], [6.99, 3.75, 4.61], [0.31, 2.64, 1.6]], "O": [[1.65, 9.71, 8.23], [7.99, 7.78, 5.5], [0.0, 8.97, 0.87], [7.92, 9.12, 0.81], [3.93, 9.01, 3.07], [7.75, 0.54, 5.74], [3.45, 1.53, 1.17], [5.96, 9.79, 4.4], [2.83, 2.71, 5.8], [5.6, 6.8, 5.34], [6.18, 8.33, 9.53], [1.82, 5.04, 5.52]], "Si": [[10.14, 7.3, 8.18], [2.52, 3.58, 8.8], [2.87, 10.07, 3.77], [8.77, 0.55, 4.45], [8.72, 5.45, 1.06], [9.8, 6.33, 3.57], [0.38, 3.12, 10.26], [1.51, 8.78, 1.36], [6.61, 7.54, 6.35], [4.03, 6.21, 9.56], [4.93, 5.86, 4.16], [0.1, 10.12, 7.86], [5.12, 1.53, 8.28], [9.02, 2.52, 2.11], [4.6, 1.58, 2.32], [1.29, 6.01, 10.32], [2.87, 4.03, 4.79], [10.34, 2.66, 7.55], [2.3, 8.54, 9.11], [6.55, 1.47, 0.89], [5.53, 9.36, 2.88], [8.07, 8.4, 2.26], [3.27, 6.63, 2.06], [8.4, 1.45, 9.58], [2.95, 0.8, 10.16], [9.15, 9.04, 10.17], [0.4, 4.79, 6.31], [0.08, 9.23, 3.77], [5.03, 8.99, 8.56], [9.57, 7.6, 5.91], [7.28, 7.13, 9.29], [6.2, 10.34, 5.9], [6.68, 3.95, 2.84], [8.73, 3.57, 4.81], [3.66, 1.38, 5.51], [6.05, 6.55, 1.55]]}}, "density": {"method": "The volume that VASP's r²SCAN+rVV10 gave after the learned potential's quench.", "known_error": "It was 4% from the measured density (root mean square) in 45 oxide glasses and dense films.", "g_per_cm3": 2.82}, "thermal_conductivity": {"method": "Calculated by the harmonic theory of Allen and Feldman, in r²SCAN+rVV10 without spin, by our plane-wave PAW DFT code. That relaxed the cell's atoms again at its volume, to 0.003 eV/Å, and found its force constants by perturbation theory, at 500 eV and Γ. They were interpolated to 4×4×4 wavevectors, with the long-ranged forces of the Born charges. A mode's diffusivity sums its couplings to the others by the heat flux, and we gave that sum's delta function a Gaussian's standard deviation of 1.9 meV, which is four spacings of the lower half of the modes. The modes have Bose–Einstein statistics, and the structure is frozen at every temperature. Anharmonicity, the long free paths of sound waves, any electrons' heat and a film's interfaces are left out.", "known_error": "It usually reads low, and it failed its check on films. For about 55 bulk oxide glasses at room temperature, it gave a median 0.8 of the measured value, and 0.65 to 1.1 for eight in ten. About a quarter of those were measured as diffusivities, which we multiplied by our own heat capacities. For 19 oxide and nitride films the median was 0.8 too, but that range was 0.5 to 1.6, and it predicted the changes between one laboratory's films no better than assuming none. In–Zn and In–Ga–Zn oxides read 0.45 to 0.75, and no oxide of Hf or Zr could be checked. Other temperatures are nearly unchecked, and the cold values can be much lower still, as Si₃N₄'s was at 100 K.", "cautions": ["Some of these results are doubtful; see the notes after them."], "at_300_k_w_per_m_k": 1.3, "along_x_y_and_z_at_300_k_w_per_m_k": [1.39, 1.23, 1.28], "by_temperature_w_per_m_k": {"100 K": 0.475, "150 K": 0.769, "200 K": 0.997, "250 K": 1.17, "300 K": 1.3, "400 K": 1.48, "500 K": 1.58, "600 K": 1.65}, "notes_on_the_results": {"cautions": ["In this cell, halving or doubling the Gaussian changes the value at 100 K by 13%."]}}, "dielectric_response": {"method": "Perturbation theory in r²SCAN+rVV10 by our DFT code, on a shifted 2×2×2 mesh, with the ions' part from the harmonic modes at Γ. One soft mode can dominate that part in a cell.", "known_error": "These weren't themselves checked against measurements. In 356 oxide cells both constants were a median 2% above those of a method in VASP, whose static constant erred by about 25% against measured oxides. That one was 1.6 to 1.8 times too high for five of nine films with much La or Zr, and only 0.4 to 0.6 of the four highest measured constants, those of Nb₂O₅, SrTa₂O₆, LaLuO₃ and a bismuth borate.", "electronic_dielectric_constant": 3.66, "static_dielectric_constant": 7.85, "mean_born_charges_e": {"B": 2.02, "N": -2.34, "O": -2.0, "Si": 3.31}}, "notes_on_the_results": {"caution": ["In this cell, as last relaxed in r²SCAN+rVV10 by our DFT code, boron has only two neighbours within 2 Å at 1 of 5 sites. The learned potential's fast quench often leaves such atoms, which a real glass needn't have. In r²SCAN+rVV10, cells with them typically have a harmonic mode at 1,800 to 2,100 cm⁻¹, which cells without them lack."]}, "run_times": ["r²SCAN+rVV10 relaxation, perturbation theory with a field and Allen–Feldman sums in our DFT code (98 atoms): 317 s on 16 vCPUs (AMD EPYC)."]}